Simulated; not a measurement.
{"formula": "Sr2CeNpN4", "space_group": "P2/m", "property": "refractive index and optical absorption", "method": {"name": "r²SCAN by independent particles, moved to HSE06's gap, without excitons, local fields, phonons or spin–orbit coupling", "program": "dft", "known_error": "We have no test on magnets, and in our tests on 54 other crystals with direct gaps over 1.2 eV, it missed the refractive index measured below the gap by 3% on average."}, "notes": ["Spin–orbit coupling, which is left out, splits a partly filled f shell, and may change the gap and this spectrum markedly.", "The onsets share the error of HSE06's gap. We have no test on such magnets, and in our tests on four magnetic dioxides of actinides HSE06 missed the measured gap by 0.3 eV on average.", "Coordinates of k are in the reciprocal axes of the conventional cell.", "The remaining notes are on the crystal's structure and ground state.", "A partly filled 5f shell has several states in r²SCAN, and a calculation can end in one that is up to 0.1 eV per atom above the lowest, with another gap and another ranking of the magnetic orders.", "The ground state's moments on neptunium are the spins alone, without the orbital moments that spin–orbit coupling brings. The real moments on neptunium, and their order, may be quite different, or they may vanish.", "r²SCAN puts the filled 5f levels of neptunium too high and the empty ones too low, so the real gap may be much wider than r²SCAN's.", "The ground state's two gaps alone don't show whether spin–orbit coupling has inverted the bands.", "r²SCAN can choose the wrong magnetic order, or give one to a crystal that really has none."], "caution": "Some of these results are doubtful; see the notes after them.", "values": {"refractive_index_at_long_wavelengths": 2.96, "electronic_permittivity": 8.77, "refractive_index_at_589_nm": 2.49, "refractive_index_at_589_nm_by_polarisation": {"at 4° from a": 2.19, "nearly perpendicular to the ab plane": 2.44, "along b": 2.86}, "birefringence_at_long_wavelengths": 0.362, "birefringence_at_589_nm": 0.673, "abbe_number": null, "onset_of_direct_absorption_at_1_per_μm_eV": 0.97, "onset_above_band_gap_eV": 0.03, "onset_of_direct_absorption_at_10_per_μm_eV": 1.43, "direct_absorption_at_589_nm_per_μm": 12, "efficiency_of_an_ideal_solar_cell_0.5_μm_thick_by_direct_absorption_percent": 29.7}, "structure": {"cell": {"a": 6.266, "b": 3.621, "c": 6.325, "beta": 109.19}, "sites": [["Sr", "1a", 0, 0, 0], ["Sr", "1e", 0.5, 0.5, 0], ["Ce", "1f", 0, 0.5, 0.5], ["Np", "1g", 0.5, 0, 0.5], ["N", "2m", 0.2396, 0, 0.705], ["N", "2n", 0.2692, 0.5, 0.2952]], "relaxed_in": "r²SCAN", "starting_structure": "a calculated one from the Alexandria database"}, "ground_state": {"method": "r²SCAN", "program": "dft", "energy_above_hull_meV_per_atom": 0, "magnetic_order": "ferromagnetic"}, "notes_on_the_results": {"notes": ["Every transition is moved up by 0.72 eV, which makes the least direct gap 0.94 eV, as in HSE06. That is also its band gap, to within 0.02 eV.", "The transition across r²SCAN's least direct gap, at the zone-boundary point k = (0.5, 0.5, −0.5), is weak: its Kane energy 2|p|²/m is 0.32 eV, as a mean over polarisations. That is summed over the 2 transitions within about 0.03 eV of the lowest. The first transition at that point whose mean Kane energy is 1 eV or more lies 1.48 eV higher.", "Some polarisation reaches 1 per μm at 0.95 eV, and at 1.22 eV all of them do, a spread of 0.27 eV. The first polarisation lies nearly perpendicular to the ab plane and the last at 15° from a, 72° apart.", "Up to 8 eV, the mean ε₂, smoothed by 0.1 eV, has peaks of 4.3 at 1.5 eV, 6.0 at 3.2 eV and 6.1 at 4.5 eV.", "Light of 589 nm lies above the direct gap, so the index there is the real part of a complex one, which we haven't tested and which can change fast with the wavelength. The mean index rises by 0.0673 from 656 to 486 nm, for an Abbe number of 22.1, which doesn't count, since the crystal absorbs at or near those wavelengths.", "Sunlight (AM1.5G) offers 51.7 mA/cm² above the band gap of 0.93 eV, of which a film 500 nm thick on a mirror, with no reflection at its front, absorbs 50.1. With only the radiative loss of a perfect absorber with that gap, a film's efficiency would be 29.7%. That is as uncertain as the absorption near the edge.", "The shift exceeds the gap that it corrects, so the strength of the absorption near the edge is uncertain. Where that absorption is strong, the index is uncertain too, even at long wavelengths. In a magnet one shift for all transitions is crude, and those within an ion's own shell, which colour many such crystals, are missing. With Np, spin–orbit coupling could lower the edge by anything from almost nothing to about 1.2 eV, and no value from this spectrum is corrected for that. If p, d or f levels of Np form a band edge, spin–orbit coupling mixes them, which can brighten a weak or forbidden transition, though not one that parity forbids, and can shrink the spread between polarisations. r²SCAN misplaces the f levels of Ce and Np, so the transitions from or to them are unreliable."]}, "run_times": {"this_property": ["HSE06 single point with band energies, 3 runs (8 atoms, 54 k-points, spin-polarised): from 5.6 min (bands at 9 k-points) to 7.3 min (bands at 5 k-points) on 16 vCPUs, summing to 19 min.", "PBEsol+U single point, 2 runs (8 atoms, 16 k-points, spin-polarised): 20 s to 2.0 min each on 4 vCPUs (Intel Xeon).", "PBEsol+U search for the lowest filling of the orbitals (8 atoms, 16 k-points, spin-polarised, light settings): 76 s on 4 vCPUs (Intel Xeon).", "r²SCAN single point with independent-particle optics, 2 runs (8 atoms, 288 k-points, spin-polarised): 2.0 min (1 k-point for the optics, 45 empty bands) and 8.1 min (62 empty bands, k·p interpolation between the k-points) on 16 vCPUs.", "Together these used 8.0 vCPU-hours."]}}